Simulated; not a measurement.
{"formula": "C24H32N2O4", "space_group": "P-1", "property": "orbital make-up of the electronic states", "method": {"name": "r²SCAN+rVV10, with Löwdin's projections of the states", "program": "our DFT code", "known_error": "In our tests on 61 crystals, our DFT code and VASP agreed within 0.05 eV on a centre and 1 point on a share nine times in ten, but another choice of orbitals often changes a share by 10 to 60% of itself, and typically moves a centre by 0.1 eV, or by 0.3 for an early metal's d and 0.7 for a metal's p."}, "notes": ["Our DFT code projects the states on free atoms' orbitals, made orthogonal by Löwdin's method, and our own script averages over energy, so counts and shares are approximate.", "A shell's centre is the mean energy of the middle 80% of its filled states, over all its element's atoms, and its marks are the means around their 10% and 90% points. Its count includes its share of the bonds, so a formally empty shell has one too.", "Energies are from the valence-band top, and states are counted down to −12 eV. A shell may have gaps between its marks, so its centre is a mean and needn't be a level. Weight in a distant band can pull a mark far out, and the centre too.", "The shares of the highest filled and the lowest empty state are means over any states that are degenerate with them. Those within 0.3 eV can differ, since a flatter band nearby can outweigh that state.", "The rest of the states lies in shells that aren't named, such as most elements' outer s, or in no orbital, as between the atoms.", "The remaining notes are on the crystal's structure and ground state.", "In a crystal of molecules, the gap in r²SCAN+rVV10 was typically 35 to 45% narrower than by G₀W₀ in our tests."], "caution": "Some of these results are doubtful; see the notes after them.", "structure": {"cell": {"a": 6.834, "b": 6.809, "c": 11.544, "alpha": 90.24, "beta": 99.54, "gamma": 103.19}, "sites": [["C", "2i", 0.032, 0.2842, 0.4298], ["C", "2i", 0.0943, 0.7884, 0.9289], ["C", "2i", 0.1052, 0.9813, 0.9987], ["C", "2i", 0.1964, 0.0135, 0.6628], ["C", "2i", 0.218, 0.1958, 0.7274], ["C", "2i", 0.2584, 0.3737, 0.4482], ["C", "2i", 0.3027, 0.7502, 0.9224], ["C", "2i", 0.3689, 0.9551, 0.6405], ["C", "2i", 0.4147, 0.3162, 0.7688], ["C", "2i", 0.4367, 0.5042, 0.8339], ["C", "2i", 0.4133, 0.7476, 0.2542], ["C", "2i", 0.4355, 0.9256, 0.3177], ["H", "2i", 0.0059, 0.6597, 0.9693], ["H", "2i", 0.0121, 0.7942, 0.8393], ["H", "2i", 0.0254, 0.7331, 0.4867], ["H", "2i", 0.0524, 0.6224, 0.6265], ["H", "2i", 0.1036, 0.3837, 0.7962], ["H", "2i", 0.1832, 0.9734, 0.089], ["H", "2i", 0.197, 0.1101, 0.9601], ["H", "2i", 0.2929, 0.5261, 0.4877], ["H", "2i", 0.2626, 0.6547, 0.2214], ["H", "2i", 0.3131, 0.3839, 0.3643], ["H", "2i", 0.3413, 0.2824, 0.5058], ["H", "2i", 0.3019, 0.9728, 0.3354], ["H", "2i", 0.3532, 0.8168, 0.5896], ["H", "2i", 0.3871, 0.7445, 1.0114], ["H", "2i", 0.3933, 0.8745, 0.8799], ["H", "2i", 0.4078, 0.4034, 0.1379], ["O", "2i", 0.001, 0.9102, 0.6275], ["O", "2i", 0.0503, 0.2501, 0.747], ["N", "2i", 0.28, 0.5604, 0.8575]], "relaxed_in": "r²SCAN+rVV10", "starting_structure": "a measured one from the Crystallography Open Database"}, "values": {"filled_shells": {"C 2p": {"electrons_per_atom": 2.8, "centre_eV": -5.27, "lower_mark_eV": -9.4, "upper_mark_eV": -1.9}, "H 1s": {"electrons_per_atom": 0.7, "centre_eV": -5.66, "lower_mark_eV": -10.2, "upper_mark_eV": -2.6}, "O 2p": {"electrons_per_atom": 4.5, "centre_eV": -4.96, "lower_mark_eV": -9.4, "upper_mark_eV": -1.2}, "N 2p": {"electrons_per_atom": 3.5, "centre_eV": -4.11, "lower_mark_eV": -8.6, "upper_mark_eV": -1.2}}, "shares_within_0.3_eV_of_the_valence_band_top_percent": {"C 2p": 62, "O 2p": 33, "H 1s": 2, "N 2p": 2, "the rest": 2}, "shares_within_0.3_eV_of_the_conduction_band_bottom_percent": {"C 2p": 63, "N 2p": 25, "O 2p": 5, "H 1s": 4, "the rest": 4}, "shares_of_the_highest_filled_state_percent": {"C 2p": 61, "O 2p": 34, "H 1s": 2, "N 2p": 2, "the rest": 1}, "shares_of_the_lowest_empty_state_percent": {"C 2p": 64, "N 2p": 23, "O 2p": 5, "H 1s": 4, "the rest": 4}}, "ground_state": {"method": "r²SCAN+rVV10", "program": "our DFT code", "energy_above_hull_meV_per_atom": 160, "magnetic_order": "none"}, "notes_on_the_results": {"notes": ["What a shell has below the lowest energy that is counted, as in the 2s bands of N, O and F, is left out, so its count can be short. That limit may run through a band here, so the marks and centres of H 1s may depend on it.", "The remaining notes are on the crystal's structure and ground state.", "Its volume ends 6% smaller than in the measured structure from which it began. The calculation leaves out thermal and zero-point expansion."]}, "run_times": {"this_property": ["Our DFT code, r²SCAN+rVV10 single point with density of states (62 atoms, 48 k-points, 405-point k-mesh for the density of states): 3.0 min on 16 vCPUs (Intel Xeon)."]}}